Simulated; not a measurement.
{"formula": "Sc6CoAl3", "space_group": "P2_1/m", "property": "Bader charges", "method": {"name": "r²SCAN, with Bader's analysis of the density", "program": "our DFT code", "known_error": "In our tests on over 100 crystals, our DFT code's and VASP's mean charges of an element differed by 0.01 e in the median, and by about 0.3 e at most, in perchlorates, where our DFT code's match a calculation with all the electrons."}, "notes": ["Sites are numbered by element in the order of the structure's list, and are given only where an element's atoms differ by 0.05 e or more.", "A Bader charge is not an oxidation state: in a salt it's usually smaller, and in an alloy it also counts how the atoms share the space.", "Our own script averages the atoms' charges, and gives any maximum of the density on a bond between two like atoms of a non-metal or metalloid to those atoms.", "Electrons between the atoms, as in an electride, count as an atom's unless the density has a maximum there.", "The remaining notes are on the crystal's structure and ground state.", "r²SCAN puts the magnetic metals Cr, Fe and Co too low in energy beside many of their compounds, so one that has been made can seem unstable, most of all where that element is among its competing phases.", "r²SCAN can give a metal moments that are too large, or that the real one lacks, and can choose the wrong order."], "caution": "The crystal's structure or ground state is in some doubt; see the notes after the results.", "values": {"mean_charges_e": {"Sc": 1.24, "Co": -2.33, "Al": -1.69}, "charges_of_unlike_sites_e": {"Sc1": 1.24, "Sc2": 1.36, "Sc3": 1.11, "Sc4": 1.17, "Sc5": 1.33, "Sc6": 1.21, "Al1": -1.46, "Al2": -2.14, "Al3": -1.48}, "mean_basin_volumes_Å3": {"Sc": 13.4, "Co": 28.4, "Al": 29.5}}, "structure": {"cell": {"a": 8.271, "b": 4.799, "c": 10.578, "beta": 110.03}, "sites": [["Sc", "2e", 0.0363, 0.25, 0.4184], ["Sc", "2e", 0.2697, 0.25, 0.0065], ["Sc", "2e", 0.3643, 0.25, 0.3412], ["Sc", "2e", 0.397, 0.25, 0.6413], ["Sc", "2e", 0.6481, 0.25, 0.1811], ["Sc", "2e", 0.8229, 0.25, 0.8356], ["Co", "2e", 0.5397, 0.25, 0.9077], ["Al", "2e", 0.1018, 0.25, 0.722], ["Al", "2e", 0.7311, 0.25, 0.5295], ["Al", "2e", 0.9732, 0.25, 0.1247]], "relaxed_in": "r²SCAN", "starting_structure": "a calculated one from the Alexandria database"}, "ground_state": {"method": "r²SCAN", "program": "our DFT code", "energy_above_hull_meV_per_atom": 51, "magnetic_order": "ferrimagnetic", "kind_of_order_is_decided_in_this_method": false}, "notes_on_the_results": {"notes": ["The remaining notes are on the crystal's structure and ground state.", "The magnetic order is undecided, since the lowest states are too close to rank with confidence."]}, "run_times": {"this_property": ["Our DFT code, r²SCAN single point with Bader charges (20 atoms, 288 k-points, spin-polarised): 2.6 min on 16 vCPUs (Intel Xeon)."]}}